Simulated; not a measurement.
{"formula": "In2SnS", "space_group": "I-42d", "property": "Seebeck coefficient against doping and temperature", "of": {"carriers": "electrons"}, "method": {"name": "Boltzmann equation at a constant relaxation time, on r²SCAN's bands with spin–orbit coupling and without rVV10", "program": "The DFT code and BoltzTraP2 26.3.1", "known_error": "In our tests on six undoped semimetals at 300 K, it had the wrong sign in four, and missed the measured coefficients by 9 to 177 μV/K. In later tests with the DFT code on ScAs and WSi₂, whose bands overlap by over 1 eV, it had the right signs, and missed their small coefficients by up to 7 μV/K. In our tests on 18 doped crystals with gaps under 1 eV in r²SCAN, it missed 76 measured coefficients by 24 μV/K in the median, and nine in ten by under 100."}, "notes": ["BoltzTraP2 interpolated the bands from 161 k-points that symmetry leaves distinct, and misses further points near the edges by about 4 meV.", "The undoped values hang on the gap, and the coefficient above all on the assumption that electrons and holes have the same relaxation time.", "Each mass is that of one parabolic band with as many electrons and the same conductivity or Seebeck coefficient. Those are of the electrons alone, and count the undoped crystal's own among them.", "The values without an axis are for grains of all orientations side by side.", "While one sign of carrier conducts, the coefficient depends on how the relaxation time changes with energy, and not on its length. The second set of values has scattering in proportion to the density of states, which in doped crystals missed measurements by more, nearly always falling short, and sometimes had the wrong sign.", "Doping only moves the Fermi level in the static crystal's bands, which is crude at 10²¹ per cm³. Phonon drag and polarons are left out, and whether the crystal can be so doped or so heated isn't calculated."], "caution": "Some of these results are doubtful; see the notes after them.", "values": {"net_doping_per_cm3": [1e+18, 1e+19, 1e+20, 1e+21], "seebeck_coefficient_microvolt_per_K": {"300 K": [-65, -37, null, null], "600 K": [-69, -70, null, null], "900 K": [-70, -79, null, null]}, "seebeck_coefficient_with_scattering_by_density_of_states_microvolt_per_K": {"300 K": [-10, -1, null, null], "600 K": [-10, -2, null, null], "900 K": [-11, -6, null, null]}, "seebeck_coefficient_by_axis_microvolt_per_K": {"a": {"300 K": [-69, -40, null, null], "600 K": [-73, -74, null, null], "900 K": [-73, -83, null, null]}, "c": {"300 K": [-61, -33, null, null], "600 K": [-63, -63, null, null], "900 K": [-65, -73, null, null]}}, "conductivity_over_relaxation_time_1e18_per_ohm_m_s": {"300 K": [0.85, 3.3, null, null], "600 K": [1.9, 3.3, null, null], "900 K": [3.4, 4.1, null, null]}, "conductivity_over_relaxation_time_by_axis_1e18_per_ohm_m_s": {"a": {"300 K": [0.65, 2.9, null, null], "600 K": [1.6, 2.9, null, null], "900 K": [3.0, 3.7, null, null]}, "c": {"300 K": [1.3, 4.2, null, null], "600 K": [2.5, 4.1, null, null], "900 K": [4.1, 5.0, null, null]}}, "undoped_seebeck_coefficient_microvolt_per_K": {"300 K": -60, "600 K": -65, "900 K": -68}, "undoped_seebeck_coefficient_with_scattering_by_density_of_states_microvolt_per_K": {"300 K": -21, "600 K": -12, "900 K": -11}, "undoped_seebeck_coefficient_by_axis_microvolt_per_K": {"a": {"300 K": -58, "600 K": -69, "900 K": -71}, "c": {"300 K": -63, "600 K": -60, "900 K": -63}}, "undoped_conductivity_over_relaxation_time_1e18_per_ohm_m_s": {"300 K": 0.66, "600 K": 1.8, "900 K": 3.3}, "undoped_conductivity_over_relaxation_time_by_axis_1e18_per_ohm_m_s": {"a": {"300 K": 0.49, "600 K": 1.5, "900 K": 2.9}, "c": {"300 K": 0.98, "600 K": 2.3, "900 K": 4.1}}, "undoped_carriers_of_each_sign_per_cm3": {"300 K": 8.6e+17, "600 K": 4e+18, "900 K": 1e+19}, "fermi_level_above_the_conduction_band_bottom_eV": {"300 K": [0.14, 0.34, null, null], "600 K": [0.22, 0.33, null, null], "900 K": [0.31, 0.36, null, null]}, "conductivity_mass_in_electron_masses": {"300 K": [0.043, 0.084, null, null], "600 K": [0.069, 0.089, null, null], "900 K": [0.096, 0.1, null, null]}, "seebeck_mass_in_electron_masses": {"300 K": [0.03, 0.057, null, null], "600 K": [0.046, 0.059, null, null], "900 K": [0.062, 0.068, null, null]}, "highest_power_factor_over_relaxation_time_1e10_W_per_m_K2_s": {"300 K": 0.45, "600 K": 1.7, "900 K": 3.6}, "doping_at_that_power_factor_per_cm3": {"300 K": 1e+19, "600 K": 2e+19, "900 K": 3e+19}, "seebeck_coefficient_at_that_power_factor_microvolt_per_K": {"300 K": -36, "600 K": -58, "900 K": -72}, "gap_of_these_bands_eV": 0.0}, "structure": {"cell": {"a": 6.196, "c": 12.726}, "sites": [["In", "8d", 0.2672, 0.25, 0.125], ["Sn", "4a", 0, 0, 0], ["S", "4b", 0, 0, 0.5]], "relaxed_in": "r²SCAN+rVV10", "starting_structure": "a calculated one from the Alexandria database"}, "ground_state": {"method": "r²SCAN+rVV10", "program": "dft", "energy_above_hull_meV_per_atom": 80, "magnetic_order": "none"}, "notes_on_the_results": {"notes": ["The undoped crystal's own electrons and holes change the coefficient by 10 μV/K or more up to 10¹⁸ per cm³ at 300 K, up to 10¹⁸ at 600 K and up to 10¹⁹ at 900 K, and the second set's often at heavier doping and lower temperature too. Those values hang on the gap, and on giving electrons and holes the same relaxation time. r²SCAN can close a real gap. HSE06 gives these bands a gap of 0.25 eV.", "The bands have next to no gap or overlap, against a gap or overlap of under 0.05 eV without spin–orbit coupling. A narrow gap or an overlap can change much with the method, and these results with it.", "Within 0.3 eV of their bottom, the conduction bands have minima at Γ (one valley).", "If the real crystal has a gap, even HSE06 may leave it too narrow or closed, since the structure was relaxed without one, which can move the bonds that set it.", "A null Seebeck coefficient at one doping is where the Fermi level would lie over 0.5 eV beyond the gap, which wasn't calculated.", "The highest power factor is sought among the dopings of 10¹⁷ to 10²¹ per cm³ that give the coefficient the carriers' own sign, and leave the Fermi level within 0.5 eV of the gap. At 900 K it is still rising at one of those limits. At 300, 600 and 900 K its coefficient is under 100 μV/K in size, so the carriers' own conduction of heat would leave a poor thermoelectric.", "The remaining notes are on the crystal's structure and ground state.", "The ground state's bands, in r²SCAN+rVV10, touch or overlap only slightly, and that functional can close a real gap."]}, "run_times": {"this_property": ["r²SCAN single point, 2 runs (8 atoms): 3 s (36 k-points) and 13 s (392 k-points) on 4 vCPUs (AMD EPYC).", "r²SCAN single point with band energies, 2 runs (8 atoms, 200 k-points): 8 s (bands at 100 k-points) and 17 s (bands at 280 k-points) on 16 vCPUs (AMD EPYC).", "r²SCAN single point with band energies (8 atoms, 200 k-points, bands at 12 k-points): 19 s on 4 vCPUs (Intel Xeon Platinum 8488C).", "r²SCAN+SOC single point with band energies, 4 runs (8 atoms, 200 k-points): from 11 s (bands at 20 k-points) to 37 s (bands at 92 k-points) on 16 vCPUs (AMD EPYC), summing to 89 s.", "BoltzTraP2, band interpolation and Boltzmann transport (8 atoms, 12 bands, 161 irreducible k-points): 9 s on 4 vCPUs (AMD EPYC).", "BoltzTraP2, band interpolation and search for valleys (8 atoms, 12 bands, 161 irreducible k-points): 7 s on 4 vCPUs (AMD EPYC).", "Together these used 34 vCPU-minutes."]}}